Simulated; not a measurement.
{"series": "Groups on a site of S, in monolayer GeS", "what_changes": "what is put in", "about": "These values are gathered from the members' own records, and the series may have further members that aren't given here. A pair of members is compared in the methods that have both. The methods disagree on it if two put it in opposite orders, each by more than any stated margin, and it's otherwise too close to tell if one is within that margin. Signs are counted likewise. A percentage is null where the mean size is within the margin. Agreement between methods doesn't show that they're right.", "quantities": [{"quantity": "the neutral defect's formation energy, with every element from its own phase, in eV", "methods_and_checks": ["Plane-wave DFT, of single defects or pairs in free-standing monolayers, in cells of 72 to 252 sites at Γ, with no spin–orbit coupling. Each charge's lowest shape and spin was searched for, and charged cells are corrected to a lone defect. HSE06, r²SCAN+rVV10 and rev-vdW-DF2 are relaxed on their own lattices. The screened hybrid, whose exact exchange follows the sheet's screening, is a single point on HSE06's structure. X_Y is X on a site of Y, v a vacancy, ad an adatom and i an interstitial. The levels missed their lab check, by about 15% of the gap against 12 that were measured on substrates, and ordered those no better than chance. HSE06's type of doping was right in 24 of 26 cases. No formation energy was checked against a measurement."], "members": [{"member": "CH_S", "HSE06": 2.79, "r²SCAN+rVV10": 2.68, "rev-vdW-DF2": 2.78}, {"member": "NH_S", "HSE06": 0.63, "r²SCAN+rVV10": 0.43, "rev-vdW-DF2": 0.58}, {"member": "OH_S", "HSE06": -0.6, "r²SCAN+rVV10": -0.76, "rev-vdW-DF2": -0.69}, {"member": "O₂_S", "note": "At the charge 0, r²SCAN+rVV10 has another shape or spin than HSE06, and rev-vdW-DF2 starts from that. At the charge 0 the same atoms were 0.2 eV lower as another defect, in r²SCAN+rVV10, which isn't counted. The defect bends or strains the whole cell, so its energies depend on the cell's size, and a substrate would change them.", "HSE06": -3.34, "r²SCAN+rVV10": -3.58, "rev-vdW-DF2": -3.25}], "agreement": {"margin": 0.1, "all methods": {"on_each_member's_sign": {"agree": 4, "disagree": 0}, "on_each_pair's_order": {"agree": 6, "disagree": 0}}, "r²SCAN+rVV10 against HSE06": {"on_each_member's_sign": {"agree": 4, "disagree": 0}, "on_each_pair's_order": {"agree": 6, "disagree": 0}, "mean_difference": -0.178, "mean_absolute_difference_as_percent_of_the_mean_size": 9.6, "mean_absolute_difference_in_changes_between_members_as_percent_of_their_mean_size": 2.2}, "rev-vdW-DF2 against HSE06": {"on_each_member's_sign": {"agree": 4, "disagree": 0}, "on_each_pair's_order": {"agree": 6, "disagree": 0}, "mean_difference": -0.015, "mean_absolute_difference_as_percent_of_the_mean_size": 3.3, "mean_absolute_difference_in_changes_between_members_as_percent_of_their_mean_size": 3.0}}}, {"quantity": "the (+1/0) level, in eV above the middle of each method's own gap", "methods_and_checks": ["Plane-wave DFT, of single defects or pairs in free-standing monolayers, in cells of 72 to 252 sites at Γ, with no spin–orbit coupling. Each charge's lowest shape and spin was searched for, and charged cells are corrected to a lone defect. HSE06, r²SCAN+rVV10 and rev-vdW-DF2 are relaxed on their own lattices. The screened hybrid, whose exact exchange follows the sheet's screening, is a single point on HSE06's structure. X_Y is X on a site of Y, v a vacancy, ad an adatom and i an interstitial. The levels missed their lab check, by about 15% of the gap against 12 that were measured on substrates, and ordered those no better than chance. HSE06's type of doping was right in 24 of 26 cases. No formation energy was checked against a measurement."], "members": [{"member": "CH_S", "note": "HSE06's gap is 2.46 eV.", "HSE06": -1.02, "screened hybrid": -1.15, "r²SCAN+rVV10": -1.12, "rev-vdW-DF2": -0.89}, {"member": "NH_S", "note": "HSE06's gap is 2.46 eV. In HSE06 and the screened hybrid the perfect sheet's own level for trapped holes is deeper than this one or within 0.2 eV of it, so in this step the defect holds them little better, if at all. At the charge +1, r²SCAN+rVV10 has another shape or spin than HSE06, and rev-vdW-DF2 starts from that. In that shape the group has parted. At the charge +1 the carrier is lower when spread over the cell in HSE06 and r²SCAN+rVV10, where a higher state that holds it is counted.", "HSE06": -1.59, "screened hybrid": -1.64}, {"member": "OH_S", "note": "HSE06's gap is 2.46 eV. In HSE06 at the charge +1 the group has parted, so this level includes breaking its bond.", "HSE06": -0.06, "screened hybrid": -0.11, "r²SCAN+rVV10": -0.1, "rev-vdW-DF2": -0.12}, {"member": "O₂_S", "note": "HSE06's gap is 2.46 eV. At the charge 0, r²SCAN+rVV10 has another shape or spin than HSE06, and rev-vdW-DF2 starts from that. At the charge 0 the same atoms were 0.2 eV lower as another defect, in r²SCAN+rVV10, which isn't counted. In HSE06 the charge +1 is never the lowest (negative U).", "HSE06": -1.37, "screened hybrid": -1.37, "r²SCAN+rVV10": -1.36}]}, {"quantity": "the (0/-1) level, in eV above the middle of each method's own gap", "methods_and_checks": ["Plane-wave DFT, of single defects or pairs in free-standing monolayers, in cells of 72 to 252 sites at Γ, with no spin–orbit coupling. Each charge's lowest shape and spin was searched for, and charged cells are corrected to a lone defect. HSE06, r²SCAN+rVV10 and rev-vdW-DF2 are relaxed on their own lattices. The screened hybrid, whose exact exchange follows the sheet's screening, is a single point on HSE06's structure. X_Y is X on a site of Y, v a vacancy, ad an adatom and i an interstitial. The levels missed their lab check, by about 15% of the gap against 12 that were measured on substrates, and ordered those no better than chance. HSE06's type of doping was right in 24 of 26 cases. No formation energy was checked against a measurement."], "members": [{"member": "CH_S", "note": "HSE06's gap is 2.46 eV.", "HSE06": -0.15, "screened hybrid": -0.16, "r²SCAN+rVV10": -0.15, "rev-vdW-DF2": -0.08}, {"member": "NH_S", "note": "HSE06's gap is 2.46 eV. In HSE06 and the screened hybrid the perfect sheet's own level for trapped electrons is deeper than this one or within 0.2 eV of it, so in this step the defect holds them little better, if at all. At the charge -1 the carrier is lower when spread over the cell in r²SCAN+rVV10, where a higher state that holds it is counted.", "HSE06": 1.46, "screened hybrid": 1.42, "r²SCAN+rVV10": 1.33}, {"member": "OH_S", "note": "HSE06's gap is 2.46 eV. In HSE06 at the charge -1 the group has parted, so this level includes breaking its bond.", "HSE06": 0.38, "screened hybrid": 0.42, "r²SCAN+rVV10": 0.37, "rev-vdW-DF2": 0.32}, {"member": "O₂_S", "note": "HSE06's gap is 2.46 eV. At the charge 0, r²SCAN+rVV10 has another shape or spin than HSE06, and rev-vdW-DF2 starts from that. At the charge 0 the same atoms were 0.2 eV lower as another defect, in r²SCAN+rVV10, which isn't counted. In HSE06 the charge -1 is never the lowest (negative U).", "HSE06": 1.12, "screened hybrid": 0.94, "r²SCAN+rVV10": 0.89, "rev-vdW-DF2": 0.75}], "agreement": {"margin": 0.1, "all methods": {"on_each_member's_sign": {"agree": 3, "disagree": 0, "too_close_to_tell": 1}, "on_each_pair's_order": {"agree": 6, "disagree": 0}}, "screened hybrid against HSE06": {"on_each_member's_sign": {"agree": 4, "disagree": 0}, "on_each_pair's_order": {"agree": 6, "disagree": 0}, "mean_difference": -0.0475, "mean_absolute_difference_as_percent_of_the_mean_size": 8.7, "mean_absolute_difference_in_changes_between_members_as_percent_of_their_mean_size": 12.4}, "r²SCAN+rVV10 against HSE06": {"on_each_member's_sign": {"agree": 4, "disagree": 0}, "on_each_pair's_order": {"agree": 6, "disagree": 0}, "mean_difference": -0.0925, "mean_absolute_difference_as_percent_of_the_mean_size": 11.9, "mean_absolute_difference_in_changes_between_members_as_percent_of_their_mean_size": 14.5}, "rev-vdW-DF2 against HSE06": {"on_each_member's_sign": {"agree": 2, "disagree": 0, "too_close_to_tell": 1}, "on_each_pair's_order": {"agree": 3, "disagree": 0}, "mean_difference": -0.12, "mean_absolute_difference_as_percent_of_the_mean_size": 30.3, "mean_absolute_difference_in_changes_between_members_as_percent_of_their_mean_size": 34.6}}}]}